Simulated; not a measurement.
{"formula": "Rb2Ge4O7", "space_group": "P-3m1", "property": "spin–orbit splittings at the band edges", "method": {"name": "r²SCAN with spin–orbit coupling", "program": "dft", "known_error": "In our tests on 11 semiconductors with no atom heavier than tellurium, r²SCAN's split-off energies were typically 5% under the measured ones (in Carrier and Wei, arXiv:cond-mat/0403409), while its gaps are usually too narrow, and its spin splittings have had only one test against measurement (Sakano et al., arXiv:1205.3005)."}, "notes": ["The bands, and so the gap, were made self-consistent with spin–orbit coupling, with no atom moved.", "The crystal has an inversion, which with time reversal keeps every level twofold, so no band's spins are split.", "Coordinates of k are in the reciprocal axes of the conventional cell.", "The remaining notes are on the crystal's structure and ground state.", "The gap in r²SCAN is typically 20 to 30% too narrow, by our tests."], "structure": {"cell": {"a": 5.576, "c": 8.304}, "sites": [["Rb", "2d", "1/3", "2/3", 0.4057], ["Ge", "2c", 0, 0, 0.2085], ["Ge", "2d", "1/3", "2/3", 0.8518], ["O", "1a", 0, 0, 0], ["O", "6i", 0.1708, 0.8292, 0.7196]], "relaxed_in": "r²SCAN", "starting_structure": "a guess, made by putting other elements into another crystal's structure, and relaxing or resizing it with learned potentials"}, "values": {"r²SCAN_gap_without_the_coupling_eV": 3.77, "r²SCAN_gap_with_the_coupling_eV": 3.77, "valence_top_at": "near k = (0.17, 0.13, 0)", "conduction_bottom_at": "K", "valence_spin_splitting_meV": 0, "valence_spin_splitting_coefficient_α_eV_Å": 0, "conduction_spin_splitting_meV": 0, "conduction_spin_splitting_coefficient_α_eV_Å": 0}, "ground_state": {"method": "r²SCAN", "program": "dft", "energy_above_hull_meV_per_atom": 0, "magnetic_order": "none"}, "notes_on_the_results": {"notes": ["Without the coupling, neither edge is a threefold level that lies clear of the other bands, so no split-off energy is given."]}, "run_times": {"this_property": ["r²SCAN+SOC single point with band energies (13 atoms, 48 k-points, with a search for the band edges over many further k-points): 7 s on 16 vCPUs (AMD EPYC)."]}}